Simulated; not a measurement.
{"molecule": "W(CO)5(SMe2)", "what": "How pentacarbonyl(dimethyl sulfide)tungsten ionises, takes up an electron and breaks into ions, in the gas", "formula": "C7H6O5SW", "ligands": {"CO": "carbonyl", "SMe2": "dimethyl sulfide"}, "about": "Each species is calculated as one molecule in vacuum, in its lowest form found. Molecules are chosen to fill series, and some have never been made.", "series": ["The ions of M(CO)5(SMe2), in the gas", "The ions of W(CO)5L (L neutral), in the gas", "Ions by the loss of CO from M(CO)5(SMe2), in the gas", "Ions by the loss of CO from W(CO)5L (L neutral), in the gas", "Ions by the loss of SMe2 from M(CO)5(SMe2), in the gas", "Ions by the loss of L from W(CO)5L (L neutral), in the gas"], "method": {"program": "PySCF 2.15.1, with density fitting. Our own code converges most of its orbitals, by direct minimisation, moves the atoms, and does some of its sums in a faster order.", "structures": "Relaxed in ωB97X-D3(BJ) and def2-TZVP (def2-SVP on C and H past 12 atoms), with core potentials beyond Kr, and with diffuse s and p functions for an anion. Differences of its forces gave the harmonic vibrations. Hirshfeld's charges and spins rest on spherical, spin-restricted Hartree–Fock atoms in their ground configurations, with fractional fillings.", "search": "A neutral's shapes, conformers and spins were searched with the learned potential OrbMol-v2, and then with DFT. Each ion was relaxed in its likely spins, first in def2-SVP, from the neutral's structure, from forms that the potential proposed and, with up to 8 atoms, from stretched and bent ones. It's the lowest form that any start reached, even if its bonds changed. Other isomers weren't searched for, and may lie lower. A second search for W(CO)5(SMe2)⁻ started with a neutral ligand pulled off. DFT then also relaxed W(CO)5(SMe2)⁻ and W(CO)4(SMe2)⁻ from the potential's forms with an S–C bond of the dimethyl sulfide broken. No neutral had such a start, so an affinity to one of those forms includes the energy of its change of bonds. Whatever its spin, such a further form is given only if, with the shared terms, it's over 0.05 eV below the first in ωB97M-V, and below it in another functional too.", "energies": "Differences of single points on those structures, with all electrons and scalar relativity (X2C), in x2c-TZVPPall with diffuse s, p and d functions (on H, x2c-TZVPall with a diffuse s). Each electronic state is the lowest found in ωB97X-D3(BJ), and the other methods start from it. Open shells are unrestricted, and so is a singlet where that was found to lower it. The main method is ωB97M-V, whose VV10 term is added after convergence, and B2GP-PLYP is a double hybrid. Each species has the spin that is lowest in ωB97M-V, unless all three other functionals put another lower. PBE0, and r²SCAN more so, tend to spread a hole or an extra electron too widely, which makes such ions too stable. An anion counts only if it holds its electron, in ωB97M-V and at its own structure, since the energy of one that doesn't depends on the basis.", "shared_terms": "Every method's value includes the same spin–orbit shift, from two-component X2C with Boettger's screening, in a split-valence basis, with 30% exact and 70% non-collinear Slater exchange, whose spin part is scaled where a transition metal's spin would otherwise change. In tests that scaling itself lowered a state by up to 0.14 eV (2% of an ionisation energy), and which states had it isn't recorded. The shift can also miss much of a degenerate level's lowering, which matters most in small radicals of heavy metals. Adiabatic values and thresholds are for 0 K, with the same unscaled zero-point energies. Vertical ones have none. An affinity is positive where the anion lies below the neutral.", "neutrals_whose_search_was_refined_in_PBE0-D3(BJ)_in_dft": ["W(CO)5(SMe2)", "W(CO)4(SMe2)", "CO", "W(CO)5", "Me2S"]}, "checks_against_measurements": ["On 24 measured vertical ionisation energies of transition metals' compounds (d⁰ and d¹⁰ halides and oxides, metallocenes and two carbonyls), ωB97M-V is off by a mean of 0.22 eV (2.3%), which passes the limit of 5% that was set beforehand, as do its trends. It had no case like this one, so this counts as unchecked.", "On 23 measured adiabatic ionisation energies of transition metals' compounds (small oxides, carbonyls, Cp compounds and three monofluorides), ωB97M-V is off by a mean of 0.22 eV (2.9%), which passes the limit of 5% that was set beforehand, as do its trends. It had no case like this one, so this counts as unchecked.", "On 36 measured adiabatic electron affinities of transition metals' compounds (mostly oxides and carbonyls, with only two halides), ωB97M-V is off by a mean of 0.20 eV (9.8%), which passes the limit of 12% that was set beforehand, as do its trends. It had no case like this one, so this counts as unchecked.", "On 14 measured vertical detachment energies (two thirds of them of metal halides' closed-shell anions), ωB97M-V is off by a mean of 0.13 eV (2.7%), but that is too few to judge. It gave no value for 1 more. Its mean signed error is -2.0%, and its largest is 0.22 eV. Its differences between related molecules are 17% off, and 5 of the 5 that are clearly not zero have the right sign. The other methods' mean errors are PBE0-D3(BJ) 11.1% on 14, r²SCAN-D4 15.0% on 14, B2GP-PLYP-D3(BJ) 5.4% on 14, CCSD(T) 1.2% on 14.", "On 16 measured thresholds of dissociative ionisation (of halomethanes, three hydrides and three carbonyls), ωB97M-V is off by a mean of 0.25 eV (2.1%), which passes the limit of 3% that was set beforehand, as do its trends. It had no case like this one, so this counts as unchecked.", "Vertical affinities and the other thresholds have no check of their own."], "check_of_the_search": "120 of these molecules, of up to 25 atoms, were drawn at random and calculated again from other starts, with twice the search. Of 63 main-group ones, 59 kept their ionisation energies and adiabatic affinity within 0.05 eV (about 0.5% of an ionisation energy), and in 1 a value changed by over 0.2 eV or only one search found the ion. Of 57 with a transition metal, 54 kept their ionisation energies and adiabatic affinity within 0.05 eV (about 0.5% of an ionisation energy), and in none a value changed by over 0.2 eV or only one search found the ion.", "check_in_a_second_code": "Psi4 1.11 repeated ωB97M-V's single points for 56 small molecules drawn at random, from its own first guess and with no search for the electronic state. Of 99 adiabatic ionisation energies and affinities, 88 agree within 0.02 eV (about 0.2% of an ionisation energy, or 1% of an affinity), and 9 differ by over 0.1 eV. In 8 of those Psi4's total energies are the higher, as they would be if it stopped in a higher state. The median difference is 0.3 meV. ", "doubts": ["Some of these results are doubtful; see the notes after them."], "ionisation": {"vertical_ionisation_energy": {"eV": {"ωB97M-V": 7.36, "PBE0-D3(BJ)": 7.66, "r²SCAN-D4": 7.73, "B2GP-PLYP-D3(BJ)": 7.74}, "agreement": "They agree on its sign, and span 0.38 eV (5% of ωB97M-V's).", "of_which_eV": {"spin–orbit": -0.04}}, "adiabatic_ionisation_energy": {"eV": {"ωB97M-V": 7.17, "PBE0-D3(BJ)": 7.51, "r²SCAN-D4": 7.64, "B2GP-PLYP-D3(BJ)": 7.61}, "agreement": "They agree on its sign, and span 0.47 eV (7% of ωB97M-V's).", "of_which_eV": {"zero-point": -0.03, "spin–orbit": -0.01}}, "the_ion's_relaxation_from_the_neutral's_structure_in_ωB97M-V_eV": -0.21, "the_orbital_that_is_emptied_in_ωB97M-V": {"percent_on": {"W 5d": 61, "O 2p": 19, "C 2p": 14}, "rms_radius_Å": 2.0, "without_that_electron_it_is_a": "doublet"}}, "attachment": {"vertical_electron_affinity": {"eV": {"ωB97M-V": 0.14, "PBE0-D3(BJ)": 0.41, "r²SCAN-D4": 0.49, "B2GP-PLYP-D3(BJ)": 0.16}, "agreement": "They agree on its sign, and span 0.35 eV (250% of ωB97M-V's).", "of_which_eV": {"spin–orbit": 0.0}}, "adiabatic_electron_affinity": {"the_ion_is": "rearranged", "eV": {"ωB97M-V": 0.95, "PBE0-D3(BJ)": 1.0, "r²SCAN-D4": 1.11, "B2GP-PLYP-D3(BJ)": 0.7}, "agreement": "They agree on its sign, and span 0.41 eV (43% of ωB97M-V's).", "of_which_eV": {"zero-point": 0.08, "spin–orbit": 0.0}}, "anion's_vertical_detachment_energy": {"the_ion_is": "rearranged", "eV": {"ωB97M-V": 2.9, "PBE0-D3(BJ)": 2.95, "r²SCAN-D4": 2.86, "B2GP-PLYP-D3(BJ)": 2.87}, "agreement": "They agree on its sign, and span 0.09 eV (3% of ωB97M-V's).", "of_which_eV": {"spin–orbit": -0.01}}, "the_ion's_relaxation_from_the_neutral's_structure_in_ωB97M-V_eV": -0.73, "the_extra_electron's_orbital_in_the_relaxed_anion_in_ωB97M-V": {"percent_on": {"W 5d": 36, "C 2p": 20, "S 3p": 18, "O 2p": 15, "C 2s": 4, "beyond the free atoms' filled and partly filled shells": 4}, "rms_radius_Å": 2.3, "without_that_electron_it_is_a": "singlet"}, "notes": ["W(CO)5(SMe2)⁻ has 1 stretched or broken C–S bond (3.50 Å) and 1 new C–C contact at a bonding distance (1.53 Å).", "A spectrum is unlikely to show the adiabatic value, since that form is so unlike the neutral, and a barrier may lie between them.", "In ωB97M-V a doublet form of W(CO)5(SMe2)⁻ with its dimethyl sulfide whole, in loosely held pieces, lies 0.24 eV higher at 0 K, and gives an affinity of 0.71 eV. In the search's def2-SVP, the lowest form with the neutral's bonds is a doublet 0.6 eV above the lowest of all, and may not be a minimum."]}, "breaking": {"a_threshold_is": "The least energy that an electron has to bring, for two parts at rest in their lowest forms. An ion can appear later than that, since no barrier or rate of breaking is calculated, and attachment happens only at the molecule's resonances, which aren't calculated either. A negative threshold means that the step gives out energy. To break a bond into neutrals or an ion pair, an electron usually has to excite the molecule first, which can take several eV more than the energy given. Only the breaks that are listed were calculated, and another, such as one within a ligand or the loss of H2 or HX, may need less.", "breaks": [{"parts": [{"species": "W(CO)4(SMe2)", "name": "tetracarbonyl(dimethyl sulfide)tungsten", "spins": {"W(CO)4(SMe2)": "singlet", "W(CO)4(SMe2)⁺": "doublet", "W(CO)4(SMe2)⁻": "doublet"}, "in_ωB97M-V_eV": {"adiabatic ionisation energy": 6.94, "adiabatic electron affinity, to W(CO)4(SMe2)⁻ (rearranged)": 2.19}, "notes": ["W(CO)4(SMe2)⁻ has 1 stretched or broken C–S bond (3.53 Å) and 1 new W–C contact at a bonding distance (2.30 Å).", "In ωB97M-V a doublet form of W(CO)4(SMe2)⁻ with its dimethyl sulfide whole lies 0.85 eV higher at 0 K, and gives an affinity of 1.34 eV."]}, {"species": "CO", "name": "carbon monoxide", "spins": {"CO": "singlet", "CO⁺": "doublet"}, "in_ωB97M-V_eV": {"adiabatic ionisation energy": 14.21}, "notes": ["No form of CO⁻ was found that holds its electron and lies less than 1 eV above CO, in ωB97X-D3(BJ) and without zero-point energy."]}], "thresholds": [{"bond dissociation energy at 0 K": "W(CO)5(SMe2) → W(CO)4(SMe2) + CO", "eV": {"ωB97M-V": 1.73, "PBE0-D3(BJ)": 1.91, "r²SCAN-D4": 1.94, "B2GP-PLYP-D3(BJ)": 1.9}, "agreement": "They agree on its sign, and span 0.21 eV (12% of ωB97M-V's).", "of_which_eV": {"zero-point": -0.09, "spin–orbit": -0.01}}, {"dissociative ionisation": "e⁻ + W(CO)5(SMe2) → W(CO)4(SMe2)⁺ + CO + 2 e⁻", "eV": {"ωB97M-V": 8.67, "PBE0-D3(BJ)": 9.15, "r²SCAN-D4": 9.27, "B2GP-PLYP-D3(BJ)": 9.26}, "agreement": "They agree on its sign, and span 0.60 eV (7% of ωB97M-V's).", "of_which_eV": {"zero-point": -0.11, "spin–orbit": 0.0}, "dissociation_energy_of_W(CO)5(SMe2)⁺_into_these_in_ωB97M-V_eV": 1.51}, {"dissociative ionisation": "e⁻ + W(CO)5(SMe2) → W(CO)4(SMe2) + CO⁺ + 2 e⁻", "eV": {"ωB97M-V": 15.95, "PBE0-D3(BJ)": 15.89, "r²SCAN-D4": 15.77, "B2GP-PLYP-D3(BJ)": 15.93}, "agreement": "They agree on its sign, and span 0.18 eV (1% of ωB97M-V's).", "of_which_eV": {"zero-point": -0.09, "spin–orbit": -0.01}, "dissociation_energy_of_W(CO)5(SMe2)⁺_into_these_in_ωB97M-V_eV": 8.78}, {"dissociative attachment": "e⁻ + W(CO)5(SMe2) → W(CO)4(SMe2)⁻ (rearranged) + CO", "eV": {"ωB97M-V": -0.46, "PBE0-D3(BJ)": -0.16, "r²SCAN-D4": -0.27, "B2GP-PLYP-D3(BJ)": -0.14}, "agreement": "They agree on its sign, and span 0.32 eV (70% of ωB97M-V's).", "of_which_eV": {"zero-point": -0.23, "spin–orbit": 0.0}, "dissociation_energy_of_W(CO)5(SMe2)⁻_into_these_in_ωB97M-V_eV": 0.49}, {"ion pair": "e⁻ + W(CO)5(SMe2) → W(CO)4(SMe2)⁻ (rearranged) + CO⁺ + e⁻", "eV": {"ωB97M-V": 13.75, "PBE0-D3(BJ)": 13.82, "r²SCAN-D4": 13.57, "B2GP-PLYP-D3(BJ)": 13.88}, "agreement": "They agree on its sign, and span 0.31 eV (2% of ωB97M-V's).", "of_which_eV": {"zero-point": -0.22, "spin–orbit": 0.0}}]}, {"parts": [{"species": "W(CO)5", "name": "pentacarbonyltungsten", "spins": {"W(CO)5": "singlet", "W(CO)5⁺": "doublet", "W(CO)5⁻": "doublet"}, "in_ωB97M-V_eV": {"adiabatic ionisation energy": 7.9, "adiabatic electron affinity": 2.07}}, {"species": "Me2S", "name": "dimethyl sulfide", "spins": {"Me2S": "singlet", "Me2S⁺": "doublet"}, "in_ωB97M-V_eV": {"adiabatic ionisation energy": 8.57}, "notes": ["No form of Me2S⁻ was found that holds its electron and lies less than 1 eV above Me2S, in ωB97X-D3(BJ) and without zero-point energy."]}], "thresholds": [{"bond dissociation energy at 0 K": "W(CO)5(SMe2) → W(CO)5 + Me2S", "eV": {"ωB97M-V": 1.58, "PBE0-D3(BJ)": 1.66, "r²SCAN-D4": 1.63, "B2GP-PLYP-D3(BJ)": 1.83}, "agreement": "They agree on its sign, and span 0.25 eV (16% of ωB97M-V's).", "of_which_eV": {"zero-point": -0.06, "spin–orbit": -0.01}}, {"dissociative ionisation": "e⁻ + W(CO)5(SMe2) → W(CO)5⁺ + Me2S + 2 e⁻", "eV": {"ωB97M-V": 9.48, "PBE0-D3(BJ)": 10.01, "r²SCAN-D4": 10.15, "B2GP-PLYP-D3(BJ)": 10.23}, "agreement": "They agree on its sign, and span 0.75 eV (8% of ωB97M-V's).", "of_which_eV": {"zero-point": -0.09, "spin–orbit": -0.05}, "dissociation_energy_of_W(CO)5(SMe2)⁺_into_these_in_ωB97M-V_eV": 2.32}, {"dissociative ionisation": "e⁻ + W(CO)5(SMe2) → W(CO)5 + Me2S⁺ + 2 e⁻", "eV": {"ωB97M-V": 10.15, "PBE0-D3(BJ)": 10.1, "r²SCAN-D4": 10.01, "B2GP-PLYP-D3(BJ)": 10.35}, "agreement": "They agree on its sign, and span 0.34 eV (3% of ωB97M-V's).", "of_which_eV": {"zero-point": -0.1, "spin–orbit": -0.01}, "dissociation_energy_of_W(CO)5(SMe2)⁺_into_these_in_ωB97M-V_eV": 2.98}, {"dissociative attachment": "e⁻ + W(CO)5(SMe2) → W(CO)5⁻ + Me2S", "eV": {"ωB97M-V": -0.49, "PBE0-D3(BJ)": -0.6, "r²SCAN-D4": -0.76, "B2GP-PLYP-D3(BJ)": -0.33}, "agreement": "They agree on its sign, and span 0.43 eV (88% of ωB97M-V's).", "of_which_eV": {"zero-point": -0.1, "spin–orbit": 0.0}, "dissociation_energy_of_W(CO)5(SMe2)⁻_into_these_in_ωB97M-V_eV": 0.46}, {"ion pair": "e⁻ + W(CO)5(SMe2) → W(CO)5⁻ + Me2S⁺ + e⁻", "eV": {"ωB97M-V": 8.08, "PBE0-D3(BJ)": 7.84, "r²SCAN-D4": 7.62, "B2GP-PLYP-D3(BJ)": 8.19}, "agreement": "They agree on its sign, and span 0.57 eV (7% of ωB97M-V's).", "of_which_eV": {"zero-point": -0.14, "spin–orbit": 0.0}}]}], "notes": ["In ωB97M-V the lowest dissociative ionisation here is e⁻ + W(CO)5(SMe2) → W(CO)4(SMe2)⁺ + CO + 2 e⁻, at 8.67 eV. It's the lowest in the other methods too.", "In ωB97M-V the lowest dissociative attachment here is e⁻ + W(CO)5(SMe2) → W(CO)5⁻ + Me2S, at -0.49 eV. It's the lowest in the other methods too."]}, "structures": [{"species": "W(CO)5(SMe2)", "spin": "singlet", "in_ωB97X-D3(BJ)": {"parts": [{"part": "W", "count": 1, "Hirshfeld_charge_e": -0.03}, {"part": "CO", "count": 3, "distances_Å": {"W–C": 2.054}, "Hirshfeld_charge_e": -0.04}, {"part": "CO", "count": 1, "distances_Å": {"W–C": 2.002}, "Hirshfeld_charge_e": -0.09}, {"part": "CO", "count": 1, "distances_Å": {"W–C": 2.065}, "Hirshfeld_charge_e": -0.02}, {"part": "SMe2", "count": 1, "distances_Å": {"W–S": 2.528}, "Hirshfeld_charge_e": 0.26}], "angles_degrees": {"C–W–C": [89, 90, 91, 178, 179], "C–W–S": [89, 90, 91, 179]}, "zero_point_energy_eV": 3.273, "atoms_Å": "W 0.000 0.000 0.000; C 0.122 -1.420 -1.480; O 0.217 -2.214 -2.299; C -0.042 1.420 1.485; O -0.043 2.207 2.317; C 1.996 -0.036 0.143; O 3.143 -0.059 0.229; C -0.160 -1.479 1.408; O -0.259 -2.306 2.196; C 0.116 1.491 -1.423; O 0.196 2.316 -2.211; C -3.095 -1.596 -0.546; S -2.519 0.070 -0.201; C -3.203 0.274 1.446; H -2.734 -1.868 -1.546; H -4.194 -1.617 -0.538; H -2.693 -2.305 0.191; H -4.299 0.208 1.403; H -2.913 1.271 1.800; H -2.800 -0.487 2.130"}}, {"species": "W(CO)5(SMe2)⁺", "spin": "doublet", "⟨S²⟩_in_ωB97M-V": 0.76, "spins_relaxed": ["doublet", "quartet"], "starts_relaxed": {"by the learned potential": 28, "by DFT": 3}, "in_ωB97X-D3(BJ)": {"parts": [{"part": "W", "count": 1, "Hirshfeld_charge_e": 0.11, "Hirshfeld_spin": 0.6}, {"part": "CO", "count": 2, "distances_Å": {"W–C": 2.07}, "Hirshfeld_charge_e": 0.05, "Hirshfeld_spin": 0.0}, {"part": "CO", "count": 1, "distances_Å": {"W–C": 2.081}, "Hirshfeld_charge_e": 0.1, "Hirshfeld_spin": 0.13}, {"part": "CO", "count": 1, "distances_Å": {"W–C": 2.111}, "Hirshfeld_charge_e": 0.12, "Hirshfeld_spin": 0.09}, {"part": "CO", "count": 1, "distances_Å": {"W–C": 2.129}, "Hirshfeld_charge_e": 0.15, "Hirshfeld_spin": 0.1}, {"part": "SMe2", "count": 1, "distances_Å": {"W–S": 2.47}, "Hirshfeld_charge_e": 0.41, "Hirshfeld_spin": 0.09}], "angles_degrees": {"C–W–C": [89, 90, 91, 92, 179], "C–W–S": [89, 90, 92, 178]}, "zero_point_energy_eV": 3.246, "atoms_Å": "W 0.000 0.000 0.000; C 0.062 -1.438 -1.488; O 0.096 -2.226 -2.305; C -0.087 1.448 1.478; O -0.140 2.237 2.293; C 2.075 -0.055 0.140; O 3.205 -0.098 0.226; C -0.107 -1.479 1.503; O -0.195 -2.268 2.309; C 0.143 1.493 -1.511; O 0.235 2.282 -2.313; C -3.137 -1.588 -0.619; S -2.467 -0.001 -0.112; C -3.226 0.209 1.502; H -2.776 -1.793 -1.635; H -4.233 -1.515 -0.635; H -2.817 -2.386 0.065; H -4.317 0.209 1.378; H -2.909 1.184 1.894; H -2.920 -0.593 2.188"}}, {"species": "W(CO)5(SMe2)⁻", "spin": "doublet", "⟨S²⟩_in_ωB97M-V": 0.76, "spins_relaxed": ["doublet", "quartet"], "starts_relaxed": {"by the learned potential": 24, "by DFT": 9}, "in_ωB97X-D3(BJ)": {"parts": [{"part": "W", "count": 1, "Hirshfeld_charge_e": 0.06, "Hirshfeld_spin": 0.38}, {"part": "CO", "count": 1, "distances_Å": {"W–C": 2.031}, "Hirshfeld_charge_e": -0.15, "Hirshfeld_spin": 0.25}, {"part": "CO", "count": 1, "distances_Å": {"W–C": 2.035}, "Hirshfeld_charge_e": -0.09, "Hirshfeld_spin": 0.12}, {"part": "CO", "count": 1, "distances_Å": {"W–C": 2.029}, "Hirshfeld_charge_e": -0.11, "Hirshfeld_spin": 0.0}, {"part": "CO", "count": 1, "distances_Å": {"W–C": 2.048}, "Hirshfeld_charge_e": -0.08, "Hirshfeld_spin": 0.0}, {"part": "CO", "count": 1, "distances_Å": {"W–C": 2.27}, "Hirshfeld_charge_e": -0.32, "Hirshfeld_spin": 0.06}, {"part": "SMe2", "count": 1, "distances_Å": {"W–S": 2.438}, "Hirshfeld_charge_e": -0.32, "Hirshfeld_spin": 0.19}], "angles_degrees": {"C–W–C": [79, 83, 86, 88, 90, 91, 92, 94, 162, 174], "C–W–S": [85, 93, 97, 101, 175]}, "zero_point_energy_eV": 3.196, "atoms_Å": "W 0.000 0.000 0.000; C -0.515 -0.773 1.806; O -0.928 -1.243 2.782; C -1.865 -0.625 -0.524; O -2.919 -0.993 -0.803; C 0.773 -1.765 -0.633; O 1.196 -2.767 -1.021; C -0.705 1.870 0.449; O -1.113 2.921 0.671; C -0.087 0.664 -2.169; O -1.090 0.873 -2.844; C 1.271 0.864 -2.856; S 2.199 0.918 0.519; C 3.471 -0.309 0.122; H 1.130 1.205 -3.896; H 1.826 -0.089 -2.846; H 1.872 1.585 -2.281; H 4.460 0.088 0.401; H 3.480 -0.535 -0.955; H 3.303 -1.246 0.673"}}], "notes_on_the_results": {"doubts": ["ωB97M-V lies 0.52 eV outside the other functionals' range for e⁻ + W(CO)5(SMe2) → W(CO)5⁺ + Me2S + 2 e⁻ (and over 0.3 eV for the adiabatic ionisation energy and 1 more threshold), so the main value is unsure. In smaller compounds of transition metals where it did so, CCSD(T) usually lay towards the others."]}, "run_times": ["ωB97X-D3(BJ) relaxations of a neutral species, with its vibrations, and its single points in four functionals and with spin–orbit coupling, and its ions at that structure, its Hartree–Fock orbitals and its dipole in small fields, in PySCF, 3 runs (11 to 20 atoms): 1,459 to 2,180 s each on 16 vCPUs (AMD EPYC).", "search over the ions' shapes, conformers and spins, with the learned potential OrbMol-v2, 4 runs (9 to 20 atoms): 38 to 178 s each on 4 vCPUs (AMD EPYC).", "ωB97X-D3(BJ) relaxations of a cation, with its vibrations, and its single points in four functionals and with spin–orbit coupling, in PySCF, 3 runs (11 to 20 atoms): 1,830 to 2,671 s each on 16 vCPUs (AMD EPYC, Intel Xeon).", "ωB97X-D3(BJ) relaxations of an anion, with its vibrations, and its single points in four functionals and with spin–orbit coupling, in PySCF, 4 runs (11 to 20 atoms): 1,757 to 5,134 s each on 16 vCPUs (AMD EPYC, Intel Xeon).", "ωB97X-D3(BJ) relaxations of an anion, with its vibrations, and its single points in four functionals and with spin–orbit coupling, in PySCF (20 atoms): 2,404 s on 32 vCPUs (AMD EPYC).", "ωB97X-D3(BJ) relaxations of an anion, with its vibrations, and its single points in four functionals and with spin–orbit coupling, in PySCF, 2 runs (18 atoms): 3,461 to 4,202 s each on 8 vCPUs (Intel Xeon).", "ωB97X-D3(BJ) relaxations of a neutral species, with its vibrations, and its single points in four functionals and with spin–orbit coupling, and its ions at that structure, its Hartree–Fock orbitals and its dipole in small fields, in PySCF, 2 runs (2 to 9 atoms): 21 to 157 s each on 4 vCPUs (AMD EPYC).", "ωB97X-D3(BJ) relaxations of a cation, with its vibrations, and its single points in four functionals and with spin–orbit coupling, in PySCF, 2 runs (2 to 9 atoms): 26 to 149 s each on 4 vCPUs (AMD EPYC).", "ωB97X-D3(BJ) relaxations of an anion, in PySCF, 2 runs (2 to 9 atoms): 14 to 109 s each on 4 vCPUs (AMD EPYC)."]}